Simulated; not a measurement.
{"formula": "Ti5MoFe4", "space_group": "P4/mmm", "property": "magnetic ground state among collinear orders", "method": {"name": "r²SCAN", "program": "dft", "known_error": "On metals of V to Ni other than oxides and halides in our tests, it told rightly whether a magnet has a net moment or is an antiferromagnet in 82 of 96, made strong magnets' net moments 14% too large on average, and gave moments to 13 of 22 that have no magnetic order. Its competing phases and elements may have used any of our builds. Put on one zero, their energies agreed within 0.13 meV per atom in nine of ten, but about one magnetic run in fifty ended in another state."}, "notes": ["r²SCAN puts the magnetic metals Cr, Fe and Co too low in energy beside many of their compounds, so one that has been made can seem unstable, most of all where that element is among its competing phases."], "values": {"magnetic_order": "none", "kind_of_order_is_decided_in_this_method": true, "net_moment_μB_per_formula_unit": 0.0}, "structure": {"cell": {"a": 2.969, "c": 15.11}, "sites": [["Ti", "1a", 0, 0, 0], ["Ti", "2g", 0, 0, 0.194], ["Ti", "2g", 0, 0, 0.3881], ["Mo", "1d", 0.5, 0.5, 0.5], ["Fe", "2h", 0.5, 0.5, 0.0965], ["Fe", "2h", 0.5, 0.5, 0.2897]], "relaxed_in": "r²SCAN", "starting_structure": "a calculated one from the Alexandria database"}, "ground_state": {"method": "r²SCAN", "program": "dft", "energy_above_hull_meV_per_atom": 45}, "notes_on_the_results": {"notes": ["This is the lowest state found from 16 collinear starts. With the two compared states relaxed and with the full k-points, the best magnetic state is ferrimagnetic, with moments of up to 1.7 μB, and lies 16.4 meV per Fe higher."]}}